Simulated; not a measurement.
{"guest": "Pt", "face": "IrSi(011)", "about": "Pt in place of Si, from the face inwards. That bears on whether it gathers at the face of a growing film of IrSi, or is buried in it. The face was cut from the crystal with a = 5.56, b = 3.29, c = 6.27 Å, with Si outermost.", "method": "Plane-wave PAW DFT in VASP 6.6.1, with its usual datasets at 450 eV. rev-vdW-DF2 made the structures, from the proposals of the learned potential PET-MAD. RPBE, BEEF-vdW and r²SCAN+rVV10 are single points on those, with all lengths scaled to each one's own lattice. The face is an ideal one, in a small cell with no other defect, and energies are electronic unless they say otherwise. The slab is Ir32Si32, 10.3 Å thick with its lowest 20 atoms held, in a cell of 0.79 nm² by 24.1 Å. Its k-mesh is 3×3 for structures and 4×4 shifted for energies, which are extrapolated from a Gaussian smearing of 0.2 eV, and have a dipole correction. The slab's runs have no spin, and each state was tested for a magnet from one start in rev-vdW-DF2. Against rev-vdW-DF2's, lengths are +0.6% in RPBE, +0.3% in BEEF-vdW, -0.5% in r²SCAN+rVV10. The guest is counted from solid Pt, and the atom that it replaces from solid Si, which needn't be in equilibrium with this compound.", "search": "One Si atom was replaced in each of 4 of its planes. At each site, PET-MAD relaxed 32 starts up to 1.5 Å off the site, and DFT the lowest one or two that stayed within 2.4 Å of it and left the other atoms on theirs. Any structure in which whole planes of the film had slid was set aside, even if lower, since these values are for the unfaulted film. The guest may be lower between the atoms, on top of the face, or where a neighbour has filled the site, none of which is sought here, and nor is any barrier.", "known_errors": ["Our check against measurements, mostly quoted ones, had only lone atoms in pure metals, with no halogen and only two on a lattice site. It added the interstitials' zero-point energies. For the deepest H's energy against the enthalpy of solution in the bulk, in 14 cases (H), rev-vdW-DF2 was off by a mean 0.11 eV (24% of their mean size), and by 21% in the changes between them, which met our mark. The first figure is 42% in RPBE, 52% in BEEF-vdW and 23% in r²SCAN+rVV10. For the face's state against the deepest, beside the enthalpy of segregation, in 15 cases (C, S, Si and H), rev-vdW-DF2 was off by a mean 0.29 eV (23% of their mean size), and by 56% in the changes between them, which missed our mark. The first figure is 25% in RPBE, 25% in BEEF-vdW and 30% in r²SCAN+rVV10. Those on a lattice site were off by 0.70 eV (50%) and 0.75 eV (79%), against measurements that we had marked beforehand as weak.", "In random samples, the differences between a case's states and tops moved by a mean 0.01 eV (1% of their mean size) and at most 0.10 eV, in 174 cases, with two more k-points each way in rev-vdW-DF2. Lone atoms' formation energies then moved by a mean 0.01 eV (1% of their mean size) and at most 0.14 eV, in 171 cases. The Bader charges' grid wasn't tested.", "Our DFT code, a second code with its own datasets, differed on the energies between states and tops by a mean 0.02 eV (1% of their mean size) and at most 0.14 eV, in 122 cases, and in r²SCAN+rVV10 by a mean 0.02 eV (1% of their mean size) and at most 0.15 eV, in 122 cases. It didn't repeat the formation energies.", "On lattice sites, a larger slab moved those differences in rev-vdW-DF2 by a mean 0.11 eV (13% of their mean size) and at most 0.53 eV, in 18 cases, and the formation energies by a mean 0.09 eV (5% of their mean size) and at most 0.59 eV, in 20 cases.", "Between the atoms, a larger slab moved those differences in rev-vdW-DF2 by a mean 0.08 eV (4% of their mean size) and at most 0.37 eV, in 9 cases, and the formation energies by a mean 0.05 eV (4% of their mean size) and at most 0.20 eV, in 9 cases.", "With three times the starts, on the same potential, 1 of 119 states and 1 of 15 tops were new or over 0.05 eV lower."], "sites": [{"site_under_the_outermost_atoms_Å": 0.0, "the_guest_lies": "in the site", "formation_energy_eV": {"rev-vdW-DF2": 2.04, "RPBE": 1.84, "BEEF-vdW": 1.8, "r²SCAN+rVV10": 2.17, "range": "0.37 eV, 19% of their mean size", "signs": "agree"}, "energy_over_that_at_4.5_Å_eV": {"rev-vdW-DF2": -0.91, "RPBE": -1.05, "BEEF-vdW": -1.23, "r²SCAN+rVV10": -1.07, "range": "0.32 eV, 30% of their mean size", "signs": "agree"}, "in_rev-vdW-DF2": {"move_off_the_site_Å": 0.44, "height_over_the_clean_face's_outermost_atoms_Å": 0.37, "nearest_neighbours_Å": {"Si": [2.52], "Ir": [2.59, 2.62, 2.66, 2.68]}, "bader_charge_e": -0.33, "largest_move_of_a_film_atom_Å": 0.21, "it_and_its_neighbours_Å": "Pt 0.00 0.00 0.37; Si -1.15 -1.33 -1.42; Ir -2.24 0.74 -0.69; Ir 1.23 -1.89 -0.97; Ir -0.02 2.42 -0.73; Ir 2.40 0.66 -0.64"}}, {"site_under_the_outermost_atoms_Å": 1.5, "the_guest_lies": "in the site", "formation_energy_eV": {"rev-vdW-DF2": 2.49, "RPBE": 2.42, "BEEF-vdW": 2.5, "r²SCAN+rVV10": 2.72, "range": "0.30 eV, 12% of their mean size", "signs": "agree"}, "energy_over_that_at_4.5_Å_eV": {"rev-vdW-DF2": -0.46, "RPBE": -0.48, "BEEF-vdW": -0.53, "r²SCAN+rVV10": -0.51, "range": "0.07 eV, 14% of their mean size", "signs": "agree"}, "in_rev-vdW-DF2": {"move_off_the_site_Å": 0.34, "height_over_the_clean_face's_outermost_atoms_Å": -1.57, "nearest_neighbours_Å": {"Si": [2.46, 2.98], "Ir": [2.6, 2.61, 2.61, 2.62, 2.63, 2.71]}, "bader_charge_e": -0.4, "largest_move_of_a_film_atom_Å": 0.53, "it_and_its_neighbours_Å": "Pt 0.00 0.00 -1.57; Si -1.25 -1.50 -0.08; Ir 1.03 -2.14 -0.50; Ir -0.62 -0.89 -3.94; Ir 2.28 0.48 -0.38; Ir -2.32 0.63 -0.54; Ir -0.13 2.45 -0.62; Ir 0.71 1.63 -3.62; Si -2.75 -0.43 -2.62"}}, {"site_under_the_outermost_atoms_Å": 2.7, "the_guest_lies": "in the site", "formation_energy_eV": {"rev-vdW-DF2": 3.12, "RPBE": 3.04, "BEEF-vdW": 2.99, "r²SCAN+rVV10": 3.29, "range": "0.30 eV, 10% of their mean size", "signs": "agree"}, "energy_over_that_at_4.5_Å_eV": {"rev-vdW-DF2": 0.17, "RPBE": 0.14, "BEEF-vdW": -0.04, "r²SCAN+rVV10": 0.06, "range": "0.21 eV, 205% of their mean size", "signs": "differ"}, "in_rev-vdW-DF2": {"move_off_the_site_Å": 0.29, "height_over_the_clean_face's_outermost_atoms_Å": -2.37, "nearest_neighbours_Å": {"Si": [2.53, 2.7, 2.85], "Ir": [2.62, 2.63, 2.69, 2.69, 2.7, 2.79]}, "bader_charge_e": -0.4, "largest_move_of_a_film_atom_Å": 0.59, "it_and_its_neighbours_Å": "Pt 0.00 0.00 -2.37; Si 2.27 0.78 -1.59; Ir 0.06 1.36 -0.14; Ir 0.06 -2.36 -3.53; Ir -1.05 2.16 -3.58; Ir -1.22 -1.28 -0.35; Ir 2.21 -0.52 -3.83; Si 1.12 -0.82 -0.05; Ir -2.37 -0.34 -3.79; Si 1.15 1.60 -4.43"}}, {"site_under_the_outermost_atoms_Å": 4.5, "the_guest_lies": "in the site", "formation_energy_eV": {"rev-vdW-DF2": 2.95, "RPBE": 2.9, "BEEF-vdW": 3.03, "r²SCAN+rVV10": 3.23, "range": "0.33 eV, 11% of their mean size", "signs": "agree"}, "in_rev-vdW-DF2": {"move_off_the_site_Å": 0.59, "height_over_the_clean_face's_outermost_atoms_Å": -4.44, "nearest_neighbours_Å": {"Ir": [2.56, 2.57, 2.6, 2.63, 2.67, 2.72], "Si": [2.69, 3.06]}, "bader_charge_e": -0.26, "largest_move_of_a_film_atom_Å": 0.74, "it_and_its_neighbours_Å": "Pt 0.00 0.00 -4.44; Ir -0.69 -0.80 -6.77; Ir 1.05 -2.09 -3.37; Ir -2.32 0.58 -3.42; Ir -0.27 2.45 -3.53; Ir 2.32 0.49 -3.24; Si -1.29 -1.48 -2.60; Ir 0.67 1.72 -6.44; Si -2.84 -0.37 -5.54"}}], "doubts": ["Some of these results are doubtful; see the notes after them."], "notes_on_the_results": {"doubts": ["The state at 4.5 Å has a whole plane of the film shifted sideways by 0.5 Å, so its energy may depend on the slab's size."]}, "run_times": ["rev-vdW-DF2 single points on a crystal at several volumes in VASP, 3 runs (1 to 8 atoms): 353 to 931 s each on 16 vCPUs (AMD EPYC, Intel Xeon).", "RPBE single points on a crystal at several volumes in VASP, 3 runs (1 to 8 atoms): 21 to 225 s each on 16 vCPUs (AMD EPYC).", "BEEF-vdW single points on a crystal at several volumes in VASP, 3 runs (1 to 8 atoms): 395 to 875 s each on 16 vCPUs (AMD EPYC).", "r²SCAN+rVV10 single points on a crystal at several volumes in VASP, 3 runs (1 to 8 atoms): 132 to 589 s each on 16 vCPUs (AMD EPYC).", "a search with the learned potential PET-MAD, 5 runs (64 atoms): 41 to 338 s each on 16 vCPUs (AMD EPYC, Intel Xeon).", "rev-vdW-DF2 relaxation of a slab in VASP, with the learned potential PET-MAD choosing the steps, 8 runs (64 atoms): 695 to 1,583 s each on 16 vCPUs (AMD EPYC, Intel Xeon).", "rev-vdW-DF2 single point on a slab in VASP, with Bader's charges by critic2, 5 runs (64 atoms): 427 to 665 s each on 16 vCPUs (AMD EPYC, Intel Xeon).", "RPBE, BEEF-vdW and r²SCAN+rVV10 single points on a slab in VASP, 5 runs (64 atoms): 1,729 to 3,032 s each on 16 vCPUs (AMD EPYC, Intel Xeon).", "rev-vdW-DF2 test for spin in VASP, 5 runs (64 atoms): 1,241 to 2,494 s each on 16 vCPUs (AMD EPYC, Intel Xeon)."]}